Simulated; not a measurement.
{"material": "amorphous Zr₀.₇La₀.₃O₁.₈₅ on InAlAs₂", "family": "amorphous insulators on silicon, germanium and other cubic channels", "design": {"channel": "InAlAs2", "host": "Zr", "guest": "La", "share": 0.3, "nitrogen": 0}, "what": "one cell of amorphous Zr₀.₇La₀.₃O₁.₈₅", "formula": "La10Zr24O63", "method": "Quenched from the melt with the learned potential PET-MAD, which also gave the vibrations, and relaxed with its cell in r²SCAN (our DFT code). The gap with vibrations is from one snapshot, so its difference from the gap at rest is noisy. A gap is at Γ. It passes over one filled level for every 20 anions, and up to as many empty ones that are spread over fewer than ten atoms. The optical permittivity is from r²SCAN in VASP.", "check_against_measurements": {"summary": "This method failed its check, against internal photoemission from one group on 12 channels and photoemission from seven groups on silicon. Between channels, a change in the insulator's conduction edge over the channel's valence edge was 0.68 eV off (root mean square), where 0.5 was allowed and predicting no change gives 0.70. A change of insulator was 0.69 eV off for electrons, against 0.64, and 0.87 for holes, against 0.92. Without silica, both were about twice as far off as predicting no change. Against internal photoemission, the conduction edges of insulators other than silica lay 0.5 eV too low on silicon, on average, and 0.5 eV too high on germanium. Barriers for holes were 0.7 eV too high on average, and Al₂O₃'s and HfO₂'s on silicon 0.9 to 2.3 eV too high. Nine of the alloy channels weren't compared, SiGe among them. The channel's gap, which the barrier for electrons subtracts, is unchecked, as are the density, the permittivity and the bonds.", "properties": {}}, "caveats": ["By our own rule, a cell is partly crystallised if its cations' strongest Bragg peak is over half a perfect crystal's. Glassy ones have 0.15 to 0.4 of it, and some lie between.", "The hybrid's gaps of these glasses can miss those of real films by about 2 eV either way. Silica's is 9.9 eV against a measured 8.9 (Afanas'ev and Stesmans, 2000)."], "quench_ps": 13.8, "partly_crystallised": false, "density_g_cm3": 5.543, "optical_permittivity_zz": 4.297, "gap_ev": {"r2scan": 4.424, "hse06": 5.486, "dielectric_dependent_pbe0": 6.087, "dielectric_dependent_pbe0_with_vibrations": 5.819}, "cations": {"La": {"anions_around": 7.0, "median_bond_angstrom": 2.469}, "Zr": {"anions_around": 6.25, "median_bond_angstrom": 2.112}}, "largest_force_left_ev_angstrom": 0.035, "structure_from_learned_potential": {"lattice_angstrom": [[11.109, 0.0, 0.0], [0.0, 11.109, 0.0], [0.0, 0.0, 11.109]], "sites_fractional": [["La", 0.5985, 0.4154, 0.0965], ["O", 0.0487, 0.6034, 0.5816], ["O", 0.9875, 0.0871, 0.7531], ["O", 0.2417, 0.772, 0.4781], ["Zr", 0.2646, 0.392, 0.2988], ["Zr", 0.8581, 0.5911, 0.0472], ["Zr", 0.5271, 0.3955, 0.4253], ["Zr", 0.892, 0.7216, 0.5794], ["O", 0.6038, 0.2754, 0.2718], ["O", 0.9882, 0.8082, 0.4413], ["O", 0.3519, 0.4891, 0.429], ["Zr", 0.6569, 0.8479, 0.1127], ["O", 0.4904, 0.0346, 0.3783], ["O", 0.379, 0.6414, 0.6395], ["O", 0.2883, 0.5548, 0.184], ["Zr", 0.6666, 0.6403, 0.3317], ["Zr", 0.2248, 0.5894, 0.5233], ["O", 0.5837, 0.7852, 0.7632], ["La", 0.9135, 0.9296, 0.2848], ["O", 0.5279, 0.7427, 0.4027], ["O", 0.228, 0.9708, 0.6823], ["O", 0.5975, 0.6738, 0.1511], ["O", 0.5675, 0.5569, 0.7453], ["O", 0.6898, 0.3218, 0.4771], ["Zr", 0.9545, 0.5288, 0.3357], ["La", 0.26, 0.9332, 0.0687], ["O", 0.5019, 0.0901, 0.6912], ["O", 0.889, 0.1663, 0.9586], ["Zr", 0.2747, 0.3249, 0.0008], ["La", 0.0347, 0.5092, 0.7772], ["La", 0.4103, 0.9032, 0.777], ["O", 0.7604, 0.749, 0.9808], ["O", 0.5912, 0.017, 0.1491], ["O", 0.3838, 0.3272, 0.1466], ["La", 0.7239, 0.4409, 0.6584], ["La", 0.935, 0.8687, 0.8801], ["O", 0.1349, 0.2153, 0.9603], ["Zr", 0.4106, 0.6725, 0.1191], ["O", 0.1132, 0.9412, 0.2141], ["O", 0.0056, 0.6686, 0.9446], ["Zr", 0.476, 0.15, 0.229], ["O", 0.1854, 0.2157, 0.6735], ["O", 0.2536, 0.7216, 0.0261], ["O", 0.4047, 0.3306, 0.8636], ["O", 0.4665, 0.8764, 0.5742], ["Zr", 0.7799, 0.2533, 0.3288], ["Zr", 0.3912, 0.8706, 0.3991], ["O", 0.8128, 0.9557, 0.0827], ["O", 0.3819, 0.8271, 0.2209], ["O", 0.4649, 0.3615, 0.6123], ["O", 0.1145, 0.9468, 0.9203], ["O", 0.2256, 0.4721, 0.6701], ["Zr", 0.8233, 0.1793, 0.7813], ["O", 0.9592, 0.4434, 0.0026], ["Zr", 0.9867, 0.2717, 0.0732], ["Zr", 0.1431, 0.581, 0.0665], ["O", 0.7963, 0.2704, 0.1401], ["O", 0.2571, 0.0029, 0.4359], ["O", 0.9967, 0.8402, 0.6774], ["O", 0.1731, 0.2574, 0.3992], ["O", 0.1316, 0.5085, 0.3748], ["O", 0.5467, 0.5041, 0.2824], ["O", 0.9224, 0.3564, 0.383], ["O", 0.8463, 0.6088, 0.7178], ["O", 0.5632, 0.2091, 0.0321], ["Zr", 0.6047, 0.6622, 0.8988], ["O", 0.301, 0.1059, 0.1933], ["La", 0.6573, 0.004, 0.5303], ["La", 0.3467, 0.1652, 0.5547], ["O", 0.7243, 0.8014, 0.5588], ["Zr", 0.7287, 0.1166, 0.0501], ["O", 0.4017, 0.2664, 0.3733], ["Zr", 0.1169, 0.9007, 0.5385], ["O", 0.9113, 0.3371, 0.7203], ["O", 0.2097, 0.477, 0.9264], ["O", 0.7179, 0.5193, 0.9552], ["Zr", 0.3964, 0.4716, 0.7334], ["O", 0.6862, 0.0701, 0.8757], ["O", 0.7763, 0.0813, 0.3584], ["Zr", 0.152, 0.0974, 0.3047], ["O", 0.4682, 0.5628, 0.9754], ["O", 0.7427, 0.8021, 0.2682], ["O", 0.9999, 0.1632, 0.2183], ["O", 0.3515, 0.0793, 0.894], ["O", 0.7926, 0.5263, 0.213], ["O", 0.5045, 0.8078, 0.9907], ["La", 0.0118, 0.2307, 0.5548], ["O", 0.8316, 0.6099, 0.4344], ["O", 0.0036, 0.6215, 0.1816], ["Zr", 0.5257, 0.1848, 0.8465], ["O", 0.0336, 0.0452, 0.4522], ["O", 0.6129, 0.5539, 0.5039], ["Zr", 0.552, 0.7059, 0.5964], ["O", 0.7978, 0.1266, 0.6149], ["O", 0.6663, 0.29, 0.7961], ["Zr", 0.1571, 0.0919, 0.8091], ["O", 0.1435, 0.3745, 0.1418]]}, "structure_after_r2scan": {"lattice_angstrom": [[11.04, -0.018, 0.133], [-0.018, 11.277, 0.163], [0.133, 0.163, 11.04]], "sites_fractional": [["La", 0.6003, 0.4144, 0.096], ["O", 0.0572, 0.6193, 0.5928], ["O", 0.9848, 0.0799, 0.7672], ["O", 0.2451, 0.7749, 0.4779], ["Zr", 0.2619, 0.3951, 0.3017], ["Zr", 0.8617, 0.5927, 0.0418], ["Zr", 0.524, 0.3964, 0.4267], ["Zr", 0.8911, 0.7207, 0.577], ["O", 0.6019, 0.2787, 0.2756], ["O", 0.9917, 0.8101, 0.4381], ["O", 0.3501, 0.4889, 0.427], ["Zr", 0.6598, 0.8495, 0.1089], ["O", 0.4911, 0.0382, 0.3835], ["O", 0.3755, 0.6386, 0.6398], ["O", 0.2832, 0.5567, 0.1846], ["Zr", 0.6687, 0.6399, 0.3291], ["Zr", 0.226, 0.5919, 0.5241], ["O", 0.5803, 0.783, 0.7594], ["La", 0.9119, 0.9334, 0.2851], ["O", 0.5297, 0.743, 0.4021], ["O", 0.2263, 0.9748, 0.68], ["O", 0.6004, 0.6785, 0.1521], ["O", 0.5621, 0.5569, 0.748], ["O", 0.6858, 0.3207, 0.4806], ["Zr", 0.9535, 0.524, 0.3284], ["La", 0.2684, 0.9343, 0.0717], ["O", 0.5041, 0.0859, 0.6927], ["O", 0.8848, 0.1778, 0.958], ["Zr", 0.2738, 0.3276, 0.0071], ["La", 0.0318, 0.5041, 0.775], ["La", 0.4034, 0.8974, 0.7769], ["O", 0.7651, 0.7508, 0.976], ["O", 0.5916, 0.0138, 0.1544], ["O", 0.383, 0.3336, 0.1504], ["La", 0.7181, 0.4397, 0.6588], ["La", 0.9414, 0.8722, 0.8779], ["O", 0.1367, 0.2168, 0.9611], ["Zr", 0.4135, 0.6724, 0.1257], ["O", 0.1144, 0.947, 0.2132], ["O", 0.0115, 0.6667, 0.9359], ["Zr", 0.4773, 0.1533, 0.2313], ["O", 0.1828, 0.2135, 0.672], ["O", 0.2629, 0.7254, 0.023], ["O", 0.4052, 0.325, 0.868], ["O", 0.4659, 0.8738, 0.574], ["Zr", 0.7766, 0.2527, 0.3325], ["Zr", 0.3942, 0.8726, 0.3992], ["O", 0.8159, 0.9588, 0.0791], ["O", 0.3831, 0.8254, 0.2232], ["O", 0.4618, 0.3632, 0.6152], ["O", 0.1248, 0.9424, 0.9208], ["O", 0.2226, 0.4686, 0.6677], ["Zr", 0.8195, 0.1801, 0.7823], ["O", 0.9585, 0.4437, 0.9977], ["Zr", 0.9844, 0.2748, 0.0733], ["Zr", 0.1497, 0.5875, 0.0562], ["O", 0.7944, 0.2705, 0.1425], ["O", 0.2569, 0.0023, 0.4307], ["O", 0.987, 0.844, 0.6736], ["O", 0.1693, 0.2545, 0.3947], ["O", 0.126, 0.5074, 0.3828], ["O", 0.5455, 0.5065, 0.2803], ["O", 0.9201, 0.3533, 0.3812], ["O", 0.8427, 0.602, 0.7123], ["O", 0.5599, 0.2067, 0.0401], ["Zr", 0.6064, 0.6636, 0.8987], ["O", 0.3045, 0.1102, 0.1878], ["La", 0.6571, 0.0023, 0.5371], ["La", 0.3454, 0.1572, 0.554], ["O", 0.7241, 0.7993, 0.5551], ["Zr", 0.7284, 0.1176, 0.0549], ["O", 0.399, 0.2685, 0.3765], ["Zr", 0.1164, 0.8998, 0.5363], ["O", 0.9082, 0.3343, 0.7137], ["O", 0.2193, 0.4796, 0.9222], ["O", 0.7208, 0.5237, 0.9532], ["Zr", 0.3908, 0.4682, 0.7371], ["O", 0.6837, 0.0712, 0.8823], ["O", 0.7724, 0.0816, 0.3601], ["Zr", 0.1519, 0.0993, 0.3008], ["O", 0.4724, 0.5651, 0.9845], ["O", 0.7484, 0.7993, 0.2629], ["O", 0.9973, 0.1614, 0.2172], ["O", 0.355, 0.0719, 0.8951], ["O", 0.7928, 0.5261, 0.2101], ["O", 0.5088, 0.8082, 0.9907], ["La", 0.0093, 0.2259, 0.5514], ["O", 0.8385, 0.6084, 0.4321], ["O", 0.0075, 0.6187, 0.1735], ["Zr", 0.5208, 0.1766, 0.851], ["O", 0.033, 0.0437, 0.4514], ["O", 0.6117, 0.5535, 0.5014], ["Zr", 0.55, 0.7034, 0.595], ["O", 0.8034, 0.121, 0.6178], ["O", 0.6622, 0.2858, 0.7959], ["Zr", 0.1558, 0.0938, 0.8131], ["O", 0.1401, 0.3753, 0.1424]]}, "run_times": ["r²SCAN and HSE06 on the channel's crystal in our DFT code (8 atoms): 322 s on 16 vCPUs (Intel Xeon).", "melt, quench and vibrations of the glass with PET-MAD, 6 runs (97 atoms): 1,274 to 2,112 s each on 4 vCPUs (AMD EPYC, Intel Xeon).", "r²SCAN relaxation of the glass in our DFT code, 6 runs (97 atoms): 145 to 419 s each on 16 vCPUs (AMD EPYC).", "levels of the glass in our DFT code, once with HSE06 and twice with dielectric-dependent PBE0, 6 runs (97 atoms): 240 to 477 s each on 16 vCPUs (AMD EPYC, Intel Xeon).", "melt and quench of the insulator on the channel with PET-MAD, 10 runs (234 atoms): 536 to 1,420 s each on 16 vCPUs (AMD EPYC, Intel Xeon).", "r²SCAN relaxation of the stack in our DFT code, 10 runs (234 atoms): 281 to 722 s each on 16 vCPUs (AMD EPYC, Intel Xeon)."]}